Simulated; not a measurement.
{"formula": "NaMgPuCl6", "space_group": "P-31c", "property": "refractive index and optical absorption", "method": {"name": "r²SCAN+rVV10 by independent particles, moved to HSE06's gap, without excitons, local fields, phonons or spin–orbit coupling", "program": "dft", "known_error": "We have no test on magnets, and in our tests on 54 other crystals with direct gaps over 1.2 eV, it missed the refractive index measured below the gap by 3% on average."}, "notes": ["Spin–orbit coupling, which is left out, splits a partly filled f shell, and may change the gap and this spectrum markedly.", "The onsets share the error of HSE06's gap. We have no test on such magnets, and in our tests on four magnetic dioxides of actinides HSE06 missed the measured gap by 0.3 eV on average.", "The remaining notes are on the crystal's structure and ground state.", "A partly filled 5f shell has several states in r²SCAN, and a calculation can end in one that is up to 0.1 eV per atom above the lowest, with another gap and another ranking of the magnetic orders.", "r²SCAN puts the filled 5f levels of plutonium too high and the empty ones too low, so the real gap may be much wider than r²SCAN's, as it was by 1.5 to 2 eV in our tests of three dioxides.", "With spin–orbit coupling a gap in r²SCAN+rVV10 is usually too narrow, so it needn't be nearer the real one than the gap without.", "r²SCAN+rVV10 can choose the wrong magnetic order, or give one to a crystal that really has none."], "caution": "Some of these results are doubtful; see the notes after them.", "structure": {"cell": {"a": 6.713, "c": 11.882}, "sites": [["Na", "2b", 0, 0, 0], ["Mg", "2c", "1/3", "2/3", 0.25], ["Pu", "2d", "2/3", "1/3", 0.25], ["Cl", "12i", 0.0254, 0.3627, 0.1293]], "relaxed_in": "r²SCAN+rVV10", "starting_structure": "a calculated one from the Alexandria database"}, "values": {"refractive_index_at_long_wavelengths": 1.67, "electronic_permittivity": 2.78, "refractive_index_at_589_nm": 1.68, "refractive_index_at_589_nm_by_polarisation": {"across c": 1.7, "along c": 1.66}, "birefringence_at_long_wavelengths": 0.037, "birefringence_at_589_nm": 0.04, "abbe_number": 54, "onset_of_direct_absorption_at_1_per_μm_eV": 5.86, "onset_above_band_gap_eV": 2.22, "onset_of_direct_absorption_at_10_per_μm_eV": 6.14, "direct_absorption_at_589_nm_per_μm": 0, "efficiency_of_an_ideal_solar_cell_0.5_μm_thick_by_direct_absorption_percent": 0.1}, "ground_state": {"method": "r²SCAN+rVV10", "program": "dft", "energy_above_hull_meV_per_atom": 38, "magnetic_order": "ferromagnetic", "kind_of_order_is_decided_in_this_method": false}, "notes_on_the_results": {"notes": ["Every transition is moved up by 2.55 eV, which makes the least direct gap 3.67 eV, as in HSE06. The band gap in HSE06 is 3.63 eV, and without phonons nothing is absorbed between the two.", "The transition across r²SCAN+rVV10's least direct gap, at L, is forbidden or nearly so: its Kane energy 2|p|²/m is under 0.01 eV. No transition at that point up to 3.0 eV higher has a mean Kane energy of 1 eV.", "Direct absorption that is under 1 per μm, but can still matter in a thick piece, begins at the least direct gap of 3.67 eV.", "Some polarisation reaches 1 per μm at 3.99 eV, but from 4.03 to 5.84 eV none does, and only at 5.91 eV do they all. By axis, it is first reached at 5.85 eV across c and 5.87 eV along c. In between, the strongest absorption falls back to 0.00 per μm, at 4.85 eV.", "Up to 11 eV, the mean ε₂, smoothed by 0.1 eV, has peaks of 1.0 at 6.5 eV and 2.6 at 10.1 eV.", "The shift exceeds the gap that it corrects, so the strength of the absorption near the edge is uncertain. Where that absorption is strong, the index is uncertain too, even at long wavelengths. In a magnet one shift for all transitions is crude, and those within an ion's own shell, which colour many such crystals, are missing. Its magnetic order, with its orbitals, has less symmetry than the given structure, and so adds to any difference between polarisations. Domains, or warmth, would average that part out. With Pu, spin–orbit coupling could lower the edge by anything from almost nothing to about 1.2 eV, and no value from this spectrum is corrected for that. If p, d or f levels of Pu form a band edge, spin–orbit coupling mixes them, which can brighten a weak or forbidden transition, though not one that parity forbids, and can shrink the spread between polarisations. r²SCAN+rVV10 misplaces the f levels of Pu, so the transitions from or to them are unreliable.", "A weaker band lies below the main absorption, and the onset at 1 per μm may be either's.", "The remaining notes are on the crystal's structure and ground state.", "The ground state's moments on plutonium are the spins alone, without the orbital moments that spin–orbit coupling brings. The real moments on plutonium, and their order, may be quite different, or they may vanish.", "The magnetic order is undecided, since the lowest states are too close to rank with confidence.", "A distortion to a lower symmetry strains the crystal by up to 0.4% and shifts atoms by up to 0.01 Å, which is averaged out in the structure that is given."]}, "run_times": {"this_property": ["HSE06 single point with band energies, 2 runs (18 atoms, 18 k-points, bands at 5 k-points, spin-polarised): 5.2 to 8.3 min each on 16 vCPUs.", "PBEsol+U single point, 2 runs (18 atoms, 12 k-points, spin-polarised): 37 to 57 s each on 4 vCPUs (Intel Xeon).", "PBEsol+U search for the lowest filling of the orbitals (18 atoms, 12 k-points, spin-polarised, light settings): 3.4 min on 4 vCPUs (Intel Xeon).", "r²SCAN+rVV10 single point with independent-particle optics, 2 runs (18 atoms, 108 k-points, spin-polarised): 2.3 min (1 k-point for the optics, 52 empty bands) and 36 min (108 empty bands, k·p interpolation between the k-points) on 16 vCPUs (Intel Xeon).", "Together these used 14 vCPU-hours."]}}